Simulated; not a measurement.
{"layers_of": "CHC", "formula": "C2H", "series": "Only the coverage changes.", "face": "Ir(211)", "about": "Part of a network of reactions for the thermal atomic layer deposition of Ir on itself. The slab was cut from the crystal at rev-vdW-DF2's lattice (a = 3.859 Å), and is 8.5 Å thick, with its lowest 50% of atoms held. It has (111) terraces three atoms wide, between (100) steps. In rev-vdW-DF2's tests of this slab with Cl, CO and an adatom, a finer k-mesh than the energies' moved an energy of adsorption by up to 0.008 eV (0.4%), a wider cell (where the site was the same) by 0.009 eV (0.5%), and more held layers by 0.02 eV (1.2%), where the percentages are of those energies' mean size.", "method": "Plane-wave PAW DFT in our DFT code. rev-vdW-DF2 made the structures and vibrations, from starts that learned potentials proposed, and r²SCAN+rVV10, optB88-vdW and RPBE are single points on those structures. optB88-vdW is close kin to rev-vdW-DF2, so their agreement shows little. RPBE has no dispersion, so it binds large fragments too weakly, to the slab and to each other. A star marks what is adsorbed. Energies are electronic, with no zero-point energy unless they say so. PET-MAD ran with D3 dispersion. The slab is Ir72, with its lowest 36 atoms held, in a cell of 1.09 nm² by 27.5 Å, with a dipole correction. Its k-mesh is 2×2 shifted for structures and 3×3 shifted for energies, which are extrapolated from a Gaussian smearing of 0.2 eV. Each energy had a search for lower electronic states. rev-vdW-DF2's also tested for a magnet, and the other methods have spin only where it found one. Each layer is the lowest that was found with every copy whole and touching the slab, and with no atom of the slab over about 1.8 Å from its site. It has to repeat with the cell, so an order that doesn't fit is missed. Copies may not come within bonding distance, of about 1.25 single bonds, except by metal, Si or B atoms, or as bare P. Nothing here tests a layer against breaking up, or against a compound of the film.", "known_errors": ["Against 9 binding energies of H, O and small molecules on Ru, Rh and Ir, derived from measurements, the mean absolute error was 0.33 eV (29% of the mean size) in rev-vdW-DF2, 0.49 (43%) in r²SCAN+rVV10, 0.33 (29%) in optB88-vdW and 0.29 (25%) in RPBE. In rev-vdW-DF2, all of them were too strong. RPBE's error is mostly that of NH₃ and two alkanes, which it binds too weakly or not at all. In rev-vdW-DF2, 7 differences between them of over 0.2 eV (0.61 on average) were 25% off, and 100% had the right sign. So rev-vdW-DF2 missed our pass mark (0.2 eV and 25%, with differences under 50% off and 85% right in sign). Trends between faces are barely tested. No measured case had a halogen, a precursor or a large ligand, or was on Mo or a compound.", "Against the 7 densest layers seen in vacuum on Ru and Rh, the mean absolute error was 0.10 of a layer (17% of the mean size) in rev-vdW-DF2, 0.14 (23%) in r²SCAN+rVV10, 0.10 (17%) in optB88-vdW and 0.08 (14%) in RPBE. Ours end where one more molecule binds by under 30 kT, partly at assumed temperatures, and Cl's and Br's were 56% and 31% too dense in rev-vdW-DF2, though slow sticking may limit the measured ones. Against 2 measured falls of binding with coverage on Ru, the mean absolute error was 0.18 eV (41% of the mean size) in rev-vdW-DF2, 0.15 (34%) in r²SCAN+rVV10, 0.18 (40%) in optB88-vdW and 0.07 (16%) in RPBE. So rev-vdW-DF2 met our pass mark (20% in the layers, and 0.2 eV and 50% in the falls). No measured case was of a large ligand, or on Mo or a compound.", "For 42 random fragments and faces, a search twice as long from another seed differed by 0.010 eV a copy on average over 216 counts (4% of their mean change with coverage), and 0.24 at worst, where no atom of the slab had moved by over 0.8 Å. Where one had, it was 0.037 eV a copy on average over 69 counts (11% of their mean change with coverage), and 0.23 at worst.", "In 54 random cases with no spin in the narrower cells, VASP's r²SCAN+rVV10 gave the changes in a copy's mean energy with coverage within 0.011 eV of this program's on average (2.4% of their mean size), and 0.05 eV at worst."], "search": "At each count the learned potential PET-MAD began 80 to 112 relaxations, of ordered and random arrangements and of changes to the lowest. Another learned potential also ranked the lowest, with short anneals. DFT relaxed up to 4 of each count, and a lower one may exist.", "reaction": "2 CH4(g) → CHC* + 3.5 H2(g)", "how_to_read": "A further copy's energy is the mean for those added since the row before. Structures have z from the clean slab's highest atom. Distances between copies leave out H. Only the last listed copy vibrates, with everything else still, and it needn't be a typical one.", "clean_face_in_rev-vdW-DF2": {"sides_Å": [[10.57, 0.0], [-2.11, 10.35]], "repeats_of_its_smallest_cell": 6, "work_function_eV": 5.53, "highest_atoms_Å": "Ir 5.99 0.87 -2.24; Ir 5.99 9.50 -2.24; Ir 3.88 2.59 -2.25; Ir 8.11 7.77 -2.24; Ir -0.35 6.05 -2.25; Ir 1.77 4.32 -2.24; Ir 0.00 8.63 -1.35; Ir 2.11 6.90 -1.35; Ir 0.00 0.00 -1.35; Ir 4.23 5.18 -1.35; Ir 6.34 3.45 -1.35; Ir 8.45 1.72 -1.35; Ir 2.45 9.48 -0.72; Ir 4.57 7.75 -0.72; Ir 2.45 0.85 -0.72; Ir 6.68 6.03 -0.72; Ir 8.79 4.30 -0.72; Ir 0.34 2.57 -0.72; Ir 4.87 1.65 0.00; Ir 6.98 -0.08 0.00; Ir 2.76 3.38 0.00; Ir 6.98 8.55 0.00; Ir -1.47 6.83 0.00; Ir 0.64 5.10 0.00"}, "layers": [{"copies": 1, "per_nm²": 0.9, "each_further_copy_eV": {"rev-vdW-DF2": 1.49, "r²SCAN+rVV10": 1.58, "optB88-vdW": 1.64, "RPBE": 2.25, "range": "0.76 eV, 44% of their mean size (0.15 eV without RPBE)", "signs": "agree"}, "in_rev-vdW-DF2": {"copies_by_their_bonds": {"C to 2 Ir; C to 3 Ir": 1}, "bonds_to_the_slab_Å": {"C–Ir": "2.04 to 2.13"}, "mean_bader_charge_e": -0.51, "work_function_eV": 5.34, "largest_move_of_a_slab_atom_Å": 0.17, "the_last_copy's_wavenumbers_cm-1": "338 404 426 469 554 719 1024 1103 2992", "structure_Å": "C 3.32 6.23 0.10; C 2.59 5.33 0.97; H 2.66 5.41 2.06"}}, {"copies": 3, "per_nm²": 2.7, "each_further_copy_eV": {"rev-vdW-DF2": 1.52, "r²SCAN+rVV10": 1.64, "optB88-vdW": 1.67, "RPBE": 2.27, "range": "0.75 eV, 42% of their mean size (0.15 eV without RPBE)", "signs": "agree"}, "mean_of_all_copies_eV": {"rev-vdW-DF2": 1.51, "r²SCAN+rVV10": 1.62, "optB88-vdW": 1.66, "RPBE": 2.26}, "in_rev-vdW-DF2": {"copies_by_their_bonds": {"C to 2 Ir; C to 3 Ir": 3}, "bonds_to_the_slab_Å": {"C–Ir": "2.03 to 2.13"}, "to_the_nearest_other_copy_Å": "5.46", "mean_bader_charge_e": -0.51, "work_function_eV": 4.96, "largest_move_of_a_slab_atom_Å": 0.18, "the_last_copy's_wavenumbers_cm-1": "327 389 404 461 552 723 1026 1120 2989", "structure_Å": "C -0.91 9.68 0.12; C -1.64 8.78 0.98; H -1.57 8.86 2.07; C 7.55 2.77 0.12; C 6.82 1.88 0.98; H 6.88 1.96 2.07; C 3.32 6.23 0.12; C 2.59 5.33 0.98; H 2.66 5.41 2.07"}}, {"copies": 4, "per_nm²": 3.7, "each_further_copy_eV": {"rev-vdW-DF2": 2.39, "r²SCAN+rVV10": 2.57, "optB88-vdW": 2.54, "RPBE": 3.24, "range": "0.85 eV, 32% of their mean size (0.18 eV without RPBE)", "signs": "agree"}, "mean_of_all_copies_eV": {"rev-vdW-DF2": 1.73, "r²SCAN+rVV10": 1.86, "optB88-vdW": 1.88, "RPBE": 2.51}, "in_rev-vdW-DF2": {"copies_by_their_bonds": {"C to 2 Ir; C to 3 Ir": 4}, "bonds_to_the_slab_Å": {"C–Ir": "2.02 to 2.16"}, "to_the_nearest_other_copy_Å": "2.91", "mean_bader_charge_e": -0.51, "work_function_eV": 4.77, "largest_move_of_a_slab_atom_Å": 0.2, "the_last_copy's_wavenumbers_cm-1": "360 408 440 494 570 759 1036 1108 2985", "structure_Å": "C -0.95 9.76 0.13; C -1.70 8.88 1.00; H -1.65 9.00 2.10; C 5.39 4.59 0.13; C 4.64 3.71 1.00; H 4.69 3.83 2.10; C 7.64 2.74 0.13; C 6.93 1.84 1.00; H 7.04 1.91 2.10; C 1.30 7.92 0.13; C 0.59 7.02 1.00; H 0.70 7.09 2.10"}}, {"copies": 6, "per_nm²": 5.5, "each_further_copy_eV": {"rev-vdW-DF2": 2.65, "r²SCAN+rVV10": 2.82, "optB88-vdW": 2.74, "RPBE": 3.3, "range": "0.65 eV, 23% of their mean size (0.17 eV without RPBE)", "signs": "agree"}, "mean_of_all_copies_eV": {"rev-vdW-DF2": 2.04, "r²SCAN+rVV10": 2.18, "optB88-vdW": 2.17, "RPBE": 2.77}, "in_rev-vdW-DF2": {"copies_by_their_bonds": {"C to 2 Ir; C to 3 Ir": 6}, "bonds_to_the_slab_Å": {"C–Ir": "1.91 to 2.20"}, "to_the_nearest_other_copy_Å": "2.85 to 3.24", "mean_bader_charge_e": -0.49, "work_function_eV": 4.24, "largest_move_of_a_slab_atom_Å": 0.23, "the_last_copy's_wavenumbers_cm-1": "213 255 321 422 537 728 867 1393 3135", "structure_Å": "C 5.42 4.60 0.12; C 4.72 3.71 1.02; H 4.83 3.84 2.11; C 1.30 7.96 0.12; C 0.58 7.09 1.02; H 0.68 7.22 2.11; C -0.92 9.77 0.12; C -1.62 8.89 1.02; H -1.51 9.02 2.11; C 7.65 2.78 0.12; C 6.92 1.91 1.02; H 7.02 2.05 2.11; C 0.86 3.21 1.09; C 1.60 4.11 1.78; H 1.80 4.37 2.82; C 5.08 8.38 1.09; C 5.82 9.29 1.78; H 6.03 9.54 2.82"}}, {"copies": 7, "per_nm²": 6.4, "each_further_copy_eV": {"rev-vdW-DF2": 3.53, "r²SCAN+rVV10": 3.73, "optB88-vdW": 3.58, "RPBE": 4.35, "range": "0.82 eV, 22% of their mean size (0.20 eV without RPBE)", "signs": "agree"}, "mean_of_all_copies_eV": {"rev-vdW-DF2": 2.25, "r²SCAN+rVV10": 2.4, "optB88-vdW": 2.37, "RPBE": 3.0}, "in_rev-vdW-DF2": {"copies_by_their_bonds": {"C to 2 Ir; C to 3 Ir": 7}, "bonds_to_the_slab_Å": {"C–Ir": "1.89 to 2.48"}, "to_the_nearest_other_copy_Å": "2.83 to 3.29", "mean_bader_charge_e": -0.48, "work_function_eV": 4.08, "largest_move_of_a_slab_atom_Å": 0.48, "the_last_copy's_wavenumbers_cm-1": "228 282 315 441 536 732 886 1378 3117", "structure_Å": "C 3.22 10.76 1.36; C 3.24 9.40 1.34; H 3.28 8.63 2.10; C 1.89 1.86 0.95; C 1.21 2.82 1.58; H 0.80 3.06 2.55; C 3.33 6.35 0.11; C 2.56 5.61 1.07; H 2.60 5.85 2.15; C -0.84 9.59 0.09; C -1.57 8.79 1.03; H -1.44 8.94 2.11; C 5.52 4.54 0.12; C 4.84 3.71 1.08; H 5.07 3.78 2.15; C 9.59 1.10 0.11; C 8.91 0.23 1.04; H 9.02 0.36 2.13; C -1.37 4.98 1.11; C -0.53 5.81 1.78; H -0.35 6.08 2.82"}}, {"copies": 8, "per_nm²": 7.3, "each_further_copy_eV": {"rev-vdW-DF2": 3.6, "r²SCAN+rVV10": 3.83, "optB88-vdW": 3.75, "RPBE": 4.52, "range": "0.92 eV, 23% of their mean size (0.23 eV without RPBE)", "signs": "agree"}, "mean_of_all_copies_eV": {"rev-vdW-DF2": 2.42, "r²SCAN+rVV10": 2.58, "optB88-vdW": 2.54, "RPBE": 3.19}, "in_rev-vdW-DF2": {"copies_by_their_bonds": {"C to 2 Ir; C to 3 Ir": 8}, "bonds_to_the_slab_Å": {"C–Ir": "1.91 to 2.24"}, "to_the_nearest_other_copy_Å": "2.71 to 3.10", "mean_bader_charge_e": -0.48, "work_function_eV": 3.8, "largest_move_of_a_slab_atom_Å": 0.45, "the_last_copy's_wavenumbers_cm-1": "433 447 520 531 633 830 1063 1190 3002", "structure_Å": "C 4.05 0.11 0.98; C 3.33 1.06 1.59; H 2.94 1.32 2.56; C 0.88 3.36 1.18; C 1.69 4.21 1.83; H 1.92 4.52 2.85; C -0.89 9.69 0.10; C -1.50 8.82 1.08; H -1.28 8.93 2.15; C 1.31 7.88 0.07; C 0.62 7.07 1.03; H 0.77 7.22 2.10; C 5.50 7.31 0.95; C 6.63 6.94 1.58; H 6.95 6.59 2.56; C 9.65 1.00 0.10; C 8.96 0.21 1.10; H 9.05 0.46 2.16; C 7.60 2.86 0.13; C 6.92 2.00 1.09; H 7.13 2.12 2.17; C 5.42 4.56 0.08; C 4.68 3.84 1.07; H 4.72 4.09 2.13"}}, {"copies": 9, "per_nm²": 8.2, "each_further_copy_eV": {"rev-vdW-DF2": 3.85, "r²SCAN+rVV10": 4.21, "optB88-vdW": 3.89, "RPBE": 4.62, "range": "0.77 eV, 19% of their mean size (0.36 eV without RPBE)", "signs": "agree"}, "mean_of_all_copies_eV": {"rev-vdW-DF2": 2.58, "r²SCAN+rVV10": 2.76, "optB88-vdW": 2.69, "RPBE": 3.35}, "in_rev-vdW-DF2": {"copies_by_their_bonds": {"C to 2 Ir; C to 3 Ir": 8, "C to 1 Ir; C to 3 Ir": 1}, "bonds_to_the_slab_Å": {"C–Ir": "1.92 to 2.24"}, "to_the_nearest_other_copy_Å": "2.70 to 3.10", "mean_bader_charge_e": -0.48, "work_function_eV": 3.76, "largest_move_of_a_slab_atom_Å": 0.57, "the_last_copy_is_bonded": "C to 2 Ir; C to 3 Ir", "the_last_copy's_wavenumbers_cm-1": "241 289 339 433 526 712 841 1457 3140", "structure_Å": "C 3.00 10.16 1.09; C 3.91 9.16 1.47; H 4.12 8.77 2.47; C 1.88 1.82 0.95; C 1.19 2.77 1.58; H 0.78 3.02 2.56; C 5.91 7.17 1.05; C 6.62 7.63 2.09; H 6.99 7.33 3.07; C 3.24 6.30 0.13; C 2.54 5.52 1.10; H 2.58 5.76 2.17; C -0.80 9.63 0.05; C -1.36 8.82 1.08; H -1.05 8.91 2.13; C 5.42 4.48 0.10; C 4.77 3.67 1.13; H 4.96 3.86 2.19; C 9.68 1.09 0.09; C 9.06 0.32 1.15; H 9.18 0.57 2.21; C 7.52 2.78 0.08; C 6.91 2.00 1.11; H 7.10 2.17 2.18; C -1.23 5.08 1.16; C -0.44 5.93 1.84; H -0.21 6.22 2.86"}}, {"copies": 10, "per_nm²": 9.1, "each_further_copy_eV": {"rev-vdW-DF2": 4.13, "r²SCAN+rVV10": 4.45, "optB88-vdW": 3.99, "RPBE": 4.75, "range": "0.76 eV, 18% of their mean size (0.46 eV without RPBE)", "signs": "agree"}, "mean_of_all_copies_eV": {"rev-vdW-DF2": 2.73, "r²SCAN+rVV10": 2.93, "optB88-vdW": 2.82, "RPBE": 3.49}, "in_rev-vdW-DF2": {"copies_by_their_bonds": {"C to 2 Ir; C to 3 Ir": 6, "C to 1 Ir; C to 3 Ir": 3, "C to 1 Ir": 1}, "bonds_to_the_slab_Å": {"C–Ir": "1.92 to 2.18"}, "to_the_nearest_other_copy_Å": "2.70 to 3.12", "mean_bader_charge_e": -0.43, "work_function_eV": 3.76, "largest_move_of_a_slab_atom_Å": 0.57, "the_last_copy_is_bonded": "C to 1 Ir", "the_last_copy's_wavenumbers_cm-1": "88 108 382 385 442 489 545 1927 3360", "structure_Å": "C -1.18 5.03 1.14; C -0.45 5.92 1.84; H -0.23 6.18 2.87; C 1.57 2.09 1.01; C 1.96 2.76 2.09; H 1.76 2.93 3.14; C 5.84 7.19 0.92; C 6.43 7.70 2.01; H 6.67 7.47 3.05; C -0.83 9.63 0.06; C -1.41 8.80 1.07; H -1.13 8.91 2.13; C 7.54 2.75 0.07; C 6.91 1.99 1.12; H 7.07 2.22 2.18; C 9.66 1.08 0.07; C 9.05 0.31 1.12; H 9.21 0.55 2.19; C 1.78 10.69 1.05; C 1.94 9.37 1.29; H 1.79 8.63 2.08; C 3.27 6.34 0.08; C 2.56 5.61 1.09; H 2.59 5.91 2.14; C 5.45 4.50 0.10; C 4.83 3.73 1.16; H 5.07 3.92 2.22; C 6.69 -0.62 2.18; C 6.54 -1.09 3.32; H 6.35 -1.43 4.31"}}, {"copies": 11, "per_nm²": 10.1, "each_further_copy_eV": {"rev-vdW-DF2": 4.64, "r²SCAN+rVV10": 4.99, "optB88-vdW": 4.8, "RPBE": 5.76, "range": "1.12 eV, 22% of their mean size (0.35 eV without RPBE)", "signs": "agree"}, "mean_of_all_copies_eV": {"rev-vdW-DF2": 2.91, "r²SCAN+rVV10": 3.12, "optB88-vdW": 3.0, "RPBE": 3.69}, "in_rev-vdW-DF2": {"copies_by_their_bonds": {"C to 2 Ir; C to 3 Ir": 6, "C to 1 Ir; C to 3 Ir": 3, "C to 1 Ir": 1, "C to 2 Ir (×2)": 1}, "bonds_to_the_slab_Å": {"C–Ir": "1.92 to 2.22"}, "to_the_nearest_other_copy_Å": "2.51 to 2.82", "mean_bader_charge_e": -0.43, "work_function_eV": 3.72, "largest_move_of_a_slab_atom_Å": 0.52, "the_last_copy_is_bonded": "C to 2 Ir; C to 3 Ir", "the_last_copy's_wavenumbers_cm-1": "470 502 517 591 647 884 1078 1177 2988", "structure_Å": "C -0.88 9.68 0.08; C -1.51 8.91 1.14; H -1.30 9.09 2.20; C 1.57 2.08 1.02; C 2.04 2.67 2.10; H 2.00 2.78 3.18; C 4.58 9.80 2.21; C 4.44 9.41 3.37; H 4.26 9.08 4.38; C 5.82 7.19 0.94; C 6.41 7.71 2.03; H 6.67 7.51 3.06; C -1.54 5.42 1.38; C -0.67 4.37 1.53; H -0.63 3.55 2.25; C 5.46 4.51 0.07; C 4.85 3.75 1.13; H 5.08 3.93 2.19; C 1.19 7.88 0.03; C 0.54 7.10 1.04; H 0.71 7.23 2.12; C 1.79 10.86 1.14; C 2.00 9.64 1.63; H 1.77 8.98 2.45; C 3.31 6.27 0.07; C 2.64 5.51 1.11; H 2.74 5.79 2.17; C 7.57 2.78 0.08; C 6.91 2.02 1.11; H 7.05 2.24 2.18; C 9.67 1.09 0.06; C 9.05 0.34 1.12; H 9.22 0.57 2.18"}}], "denser_layers": "With 12 copies DFT's relaxations left no such layer: two copies came within bonding distance (7 starts). So the last row is where the search ended, and a real layer may saturate before or after it.", "lower_structures": ["In rev-vdW-DF2, with 11 in the cell, a start in which two copies came within bonding distance ended 4.08 eV a cell lower, so that layer is at best metastable."], "whether_the_methods_agree_on_further_copies": {"margin_eV": 0.05, "on_each_member's_sign": {"agree": 9, "disagree": 0}, "on_each_pair's_order": {"agree": 35, "disagree": 0, "too_close_to_tell": 1}}, "run_times": ["a search for a fragment's layers with the learned potential PET-MAD (108 atoms): 3,135 s on 16 vCPUs (AMD EPYC).", "anneals by molecular dynamics, and relaxations with a learned potential, and not DFT, 10 runs (75 to 108 atoms): 37 to 173 s each on one shared H100.", "relaxations with a learned potential, and not DFT, 10 runs (75 to 108 atoms): 1 to 3 s each on one shared H100.", "rev-vdW-DF2 relaxation of a slab in our DFT code, 42 runs (72 to 108 atoms): 37 to 748 s each on 16 vCPUs (AMD EPYC).", "rev-vdW-DF2 single point on a slab in our DFT code, with a search for lower electronic states, 11 runs (72 to 105 atoms): 43 to 692 s each on 16 vCPUs (AMD EPYC).", "r²SCAN+rVV10 single point on a slab in our DFT code, with a search for lower electronic states, 10 runs (72 to 105 atoms): 251 to 359 s each on 16 vCPUs (AMD EPYC).", "optB88-vdW single point on a slab in our DFT code, with a search for lower electronic states, 10 runs (72 to 105 atoms): 70 to 104 s each on 16 vCPUs (AMD EPYC).", "RPBE single point on a slab in our DFT code, with a search for lower electronic states, 10 runs (72 to 105 atoms): 53 to 93 s each on 16 vCPUs (AMD EPYC).", "rev-vdW-DF2 force constants of an adsorbate by finite differences in our DFT code, 9 runs (75 to 105 atoms): 341 to 594 s each on 16 vCPUs (AMD EPYC)."]}